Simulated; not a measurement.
{"formula": "RhOF", "space_group": "P2_1", "property": "magnetic ground state among collinear orders", "method": {"name": "r²SCAN", "program": "dft", "known_error": "On insulators without a U in our tests, it told rightly whether a magnet has a net moment or is an antiferromagnet in 124 of 135, missed measured ordered moments by 0.4 μB on average, and gave an order to 9 of 22 that really have none. Its competing phases and elements may have used any of our builds. Put on one zero, their energies agreed within 0.13 meV per atom in nine of ten, but about one magnetic run in fifty ended in another state."}, "notes": ["The moments are spins alone, and a site's is that within a sphere whose radius is about 0.4 of its atom's shortest bond. That holds only a third to three quarters of a 4d or 5d ion's spin.", "A label such as Rh2 counts that element's sites, in the structure's order."], "caution": "Some of these results are doubtful; see the notes after them.", "structure": {"cell": {"a": 4.6, "b": 4.698, "c": 6.437, "beta": 93.01}, "sites": [["Rh", "2a", 0.2162, 0, 0.1266], ["Rh", "2a", 0.2793, 0.9336, 0.6228], ["O", "2a", 0.0666, 0.8007, 0.8737], ["O", "2a", 0.4441, 0.1196, 0.3724], ["F", "2a", 0.0215, 0.7553, 0.3945], ["F", "2a", 0.4955, 0.6407, 0.146]], "relaxed_in": "r²SCAN", "starting_structure": "a calculated one from the Open Quantum Materials Database"}, "values": {"magnetic_order": "antiferromagnetic", "kind_of_order_is_decided_in_this_method": false, "net_moment_μB_per_formula_unit": 0.0, "site_moments_μB": {"Rh2": [0.07, -0.07], "Rh1": [0.95, -0.95], "O2": [0.12, -0.12], "F1": [0.04, -0.04], "F2": [0.04, -0.04]}, "list_of_orders_from_another_structure_or_filling": [{"order": "parallel spins", "energy_meV_per_magnetic_atom": 0}, {"order": "spins opposed in none of the Rh–Rh pairs at 3.24 Å, half at 3.49 Å, half at 3.83 Å and half at 4.64 Å", "energy_meV_per_magnetic_atom": 25}, {"order": "spins opposed in none of the Rh–Rh pairs at 3.24 Å, half at 3.49 Å, half at 3.83 Å and all at 4.64 Å", "energy_meV_per_magnetic_atom": 37}, {"order": "spins opposed in half of the Rh–Rh pairs at 3.24 Å, 1/4 at 3.49 Å, 1/4 at 3.83 Å and none at 4.64 Å", "energy_meV_per_magnetic_atom": 51}, {"order": "spins opposed in all of the Rh–Rh pairs at 3.24 Å, half at 3.49 Å, half at 3.83 Å and none at 4.64 Å (0.3 μB on Rh)", "energy_meV_per_magnetic_atom": 115}]}, "ground_state": {"method": "r²SCAN", "program": "dft", "energy_above_hull_meV_per_atom": 96}, "notes_on_the_results": {"notes": ["By their coarse meshes of k-points, the list's energies can be several meV off.", "The runs in the list of orders had another structure, spin state or filling of the orbitals than the ground state, so their energies don't measure the coupling of its spins.", "The crystal's relaxation began in space group P4_12_12 with 12 atoms in the primitive cell, and didn't keep that symmetry.", "The magnetic order is undecided, since the orders that were compared may have ended in different structures or states. The values are for the one that ends lowest. Spins are opposed in all of the Rh1–Rh1 pairs at 3.43 Å and in none at 3.93 Å. The spins form alternating (102) layers, 2.6 Å apart.", "This is the lowest state found from 13 collinear starts. The list's distances and energies, per magnetic atom, are from rougher runs with fewer k-points, on the structure to which parallel spins first relaxed. The order that ends lowest has all at 3.49 Å, none at 3.83 Å and half at 4.64 Å opposed. With the two compared states relaxed and with the full k-points, this state lies 27 meV per magnetic atom below parallel spins. The list leaves out further states, from +59 up. The atoms that count as magnetic here are half of the Rh.", "This order ends lower than any in the list, after a relaxation that strains the crystal by up to 3.1% and shifts atoms by up to 0.27 Å.", "Parallel spins gain 141 meV per magnetic atom when they are relaxed from this order's own structure. The comparison of the orders is with that state, on a finer k-mesh than the other final runs', on whose own mesh it lies 28 meV per magnetic atom above this one.", "Without a U, the gap in r²SCAN of a compound with moments on an open d shell can be several times too narrow.", "The ground state leaves out spin–orbit coupling, which is strong on Rh, and can change or remove the moments, and with them the order and any gap."]}}